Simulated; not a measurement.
{"formula": "TaC2H6TeCl5", "space_group": "Cmc2_1", "property": "spin–orbit splittings at the band edges", "method": {"name": "r²SCAN with spin–orbit coupling", "program": "dft", "known_error": "In our tests on 11 semiconductors with no atom heavier than tellurium, r²SCAN's split-off energies were typically 5% under the measured ones (in Carrier and Wei, arXiv:cond-mat/0403409), while its gaps are usually too narrow, and its spin splittings have had only one test against measurement (Sakano et al., arXiv:1205.3005)."}, "notes": ["The bands, and so the gap, were made self-consistent with spin–orbit coupling, with no atom moved.", "Coordinates of k are in the reciprocal axes of the conventional cell.", "The remaining notes are on the crystal's structure and ground state.", "In a crystal of molecules, the gap in r²SCAN+rVV10 was typically 35 to 45% narrower than by G₀W₀ in our tests.", "With spin–orbit coupling a gap in r²SCAN+rVV10 is usually too narrow, so it needn't be nearer the real one than the gap without."], "structure": {"cell": {"a": 8.055, "b": 11.981, "c": 10.759}, "sites": [["Ta", "4a", 0, 0.2101, 0], ["C", "8b", 0.1923, 0.4536, 0.205], ["H", "8b", 0.1654, 0.3877, 0.2717], ["H", "8b", 0.1921, 0.4643, 0.7481], ["H", "8b", 0.1904, 0.0619, 0.6582], ["Te", "4a", 0, 0.4516, 0.0686], ["Cl", "4a", 0, 0.0221, 0.9511], ["Cl", "4a", 0, 0.1815, 0.2142], ["Cl", "4a", 0, 0.2731, 0.7941], ["Cl", "8b", 0.2137, 0.2643, 0.5033]], "relaxed_in": "r²SCAN+rVV10", "starting_structure": "a measured one from the Crystallography Open Database"}, "values": {"r²SCAN_gap_without_the_coupling_eV": 2.05, "r²SCAN_gap_with_the_coupling_eV": 1.94, "valence_top_at": "near k = (0, 0.04, 0)", "conduction_bottom_at": "near k = (0, 0.04, 0)", "valence_spin_splitting_meV": 8, "valence_spin_splitting_coefficient_α_eV_Å": 0.2, "conduction_spin_splitting_meV": 4, "conduction_spin_splitting_coefficient_α_eV_Å": "under 0.05"}, "ground_state": {"method": "r²SCAN+rVV10", "program": "dft", "energy_above_hull_meV_per_atom": 48, "magnetic_order": "none"}, "notes_on_the_results": {"notes": ["Without the coupling, neither edge is a threefold level that lies clear of the other bands, so no split-off energy is given.", "Spins at the valence edge: the band's two branches lie 8.5 meV apart. The edge lies 0.022 Å⁻¹ from Γ, where time reversal makes them meet, and 2.5 meV higher than the band there. Near Γ they part by 2αk, with a linear coefficient α of 0.20 eV Å along [0 1 0] and next to nothing across it. The spins keep mostly to one axis, along [1 0 0]. Their component along it makes up 99% of their squared length, with each direction of k weighted by its splitting squared. Rashba's pattern makes up 60% of the spins' squared length, with the same weights.", "Spins at the conduction edge: the band's two branches lie 4.3 meV apart. The edge lies 0.087 Å⁻¹ from Γ, where time reversal makes them meet, and under 1 meV lower than the band there. Near Γ they have no splitting that is linear in k, or one with a coefficient under 0.05 eV Å. The fit gives about 0.020, which is too small to be resolved here."]}, "run_times": {"this_property": ["r²SCAN single point (30 atoms, 24 k-points): 34 s on 4 vCPUs (Intel Xeon).", "r²SCAN single point (30 atoms, 96 k-points): 14 s on 16 vCPUs (AMD EPYC).", "r²SCAN single point with band energies (30 atoms, 24 k-points, bands at 39 k-points): 11 s on 16 vCPUs (AMD EPYC).", "r²SCAN single point with band energies (30 atoms, 24 k-points, bands at 4 k-points): 19 s on 4 vCPUs (AMD EPYC).", "r²SCAN+SOC single point with band energies (30 atoms, 24 k-points, with a search for the band edges over many further k-points): 2.0 min on 16 vCPUs (Intel Xeon).", "Together these used 43 vCPU-minutes."]}}